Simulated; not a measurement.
{"formula": "Sr(NO3)2", "space_group": "Pa-3", "property": "relaxed structure and ground state", "method": {"name": "revPBE", "program": "dft", "in_general": "The crystal is relaxed with density functional theory in a plane-wave PAW code, using revPBE, a GGA functional, with spin. DFT starts from a learned potential's guess (PET-MAD or PET-OMat) where that lies near the starting structure, and from the starting structure too where the guess goes far. A few collinear magnetic orders are tried wherever a moment survives, and the relaxation keeps the starting symmetry unless such an order lowers it. All this is at 0 K, for perfectly ordered crystals, without zero-point energy, spin–orbit coupling, a Hubbard U or long-range dispersion forces."}, "values": {"volume_Å3_per_atom": 14.92, "density_g_per_cm3": 2.62, "formation_energy_eV_per_atom": -0.962, "band_gap_eV": 3.79, "least_direct_gap_eV": 3.79, "magnetic_order": "none"}, "structure": {"cell": {"a": 8.128}, "sites": [["Sr", "4a", 0, 0, 0], ["N", "8c", 0.3422, 0.3422, 0.3422], ["O", "24d", 0.0314, 0.7323, 0.7898]], "relaxed_in": "revPBE", "starting_structure": "a measured one from the Crystallography Open Database", "before_relaxation": {"space_group": "Pa-3", "cell": {"a": 7.781}, "sites": [["Sr", "4a", 0, 0, 0], ["N", "8c", 0.3451, 0.3451, 0.3451], ["O", "24d", 0.0246, 0.7262, 0.785]]}}, "measured": ["Measured at an unlisted temperature: a = 7.781 Å (Nowotny and Heger, Acta Crystallographica C, 1983; COD 9011344). The relaxed volume is 14.0% larger. In the measured cell, the relaxed fractional coordinates put every atom within 0.08 Å of its measured place."], "notes_on_the_results": {"notes": ["Relaxed Sr(NO₃)₂: space group Pa-3, 36 atoms in the primitive cell, 14.92 Å³ per atom, 2.62 g/cm³", "Neighbours: Sr has 12 O (6 at 2.78 and 6 at 3.03 Å) [distorted SrO₁₂ cuboctahedron]. N has 3 O at 1.27 Å. O has 1 N at 1.27 Å and 2 Sr at 2.78 and 3.03 Å. The shortest Sr–N distance is 3.32 Å.", "Formation energy: −0.962 eV per atom, from fcc Sr (space group Fm-3m, ferromagnetic in revPBE, unlike the real metal), N₂ molecules and O₂ molecules.", "Magnetism: no moments survive from a start with parallel spins.", "Band gap (revPBE): 3.79 eV, direct, at Γ."]}, "run_times": {"this_calculation": ["The learned potential PET-MAD, first guess at the structure, which DFT may not use (36 atoms): 12 s on 4 vCPUs (Intel Xeon).", "revPBE single point, 2 runs (36 atoms): 8 s (5×5×5 k-mesh) and 12 s (3×3×3 k-mesh, spin-polarised) on 4 vCPUs (AMD EPYC).", "revPBE relaxation (36 atoms, 3×3×3 k-mesh, 11 steps): 64 s on 4 vCPUs (AMD EPYC).", "revPBE single point with band energies (36 atoms, 3×3×3 k-mesh, bands at 31 k-points): 8 s on 16 vCPUs (AMD EPYC).", "revPBE single point with band energies (36 atoms, 3×3×3 k-mesh, bands at 3 k-points): 8 s on 4 vCPUs (AMD EPYC).", "Together these used 9.1 vCPU-minutes."]}}